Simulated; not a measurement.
{"formula": "SrLaGaO4", "space_group": "I4mm", "property": "point defect", "of": {"defect": "Si on Ga's site"}, "method": {"name": "r²SCAN supercell at one k-point, searched from several starting structures in PBEsol, corrected for its size, and set against HSE06's band edges", "program": "VASP 6.6.1, with our DFT code for the band edges and the permittivity, and pydefect 0.10.1 for the correction"}, "notes": ["Charges from +1 to −1 were calculated, in a supercell of 63 atoms whose images lie 10.3 Å apart. There, at one mean-value k-point, away from Γ, VASP relaxed ten defect structures with PBEsol, and then, with r²SCAN, the best at each charge that the defect held. A relaxation stops, often at its first step in the second functional, once it is predicted to gain under 4 meV more in the first or 8 meV in the second, and that gain is counted. One that runs out of steps may have up to 50 meV left. The size correction (after Kumagai and Oba) uses a static permittivity of 21 to 29 by axis.", "The remaining notes are on the crystal's structure and ground state.", "The gap in r²SCAN is typically 20 to 30% too narrow, by our tests."], "caution": "Some of these results are doubtful; see the notes after them.", "values": {"host_band_gap_eV": 4.79, "stable_charges": [1, 0], "further_charges_may_be_stable": true, "transition_levels": [{"charges": "+1/0", "above_valence_band_eV": 4.77, "below_conduction_band_eV": 0.01, "kind": "shallow donor"}], "formation_energy_with_fermi_level_at_valence_band_top_eV": {"+1": -1.7, "0": 3.07}, "formation_energy_with_fermi_level_in_mid_gap_eV": 0.69, "growth_for_these_energies": {"favours_the_defect": "most", "chemical_potentials_from_elements_at_0_K_eV": {"Si": -3.5, "Ga": -0.03}, "in_equilibrium_with": ["solid La₃GaO₆ from the Materials Project", "solid SrGa₄ from the Materials Project", "solid Sr₃Ga₄O₉ from the Materials Project", "solid Sr₂SiO₄ from the Materials Project"]}}, "structure": {"cell": {"a": 3.849, "c": 12.575}, "sites": [["Sr", "2a", 0, 0, 0], ["La", "2a", 0, 0, 0.2836], ["Ga", "2a", 0, 0, 0.6353], ["O", "2a", 0, 0, 0.4739], ["O", "2a", 0, 0, 0.8068], ["O", "4b", 0, 0.5, 0.147]], "relaxed_in": "r²SCAN", "starting_structure": "a calculated one from the Materials Project"}, "ground_state": {"method": "r²SCAN", "program": "our DFT code", "energy_above_hull_meV_per_atom": 0, "magnetic_order": "none"}, "notes_on_the_results": {"notes": ["Aligned by the mean electrostatic potential, HSE06's valence-band top lies 0.75 eV below r²SCAN's, and its conduction-band bottom 0.28 eV above r²SCAN's, whose gap is 3.76 eV with the supercell's settings. Unless it is said below, a deep level stays put while those edges move, so its depth changes by that edge's shift.", "The level (+1/0) is shallow: no deeper state of its electron was found by a search that began in PBEsol, and a hydrogen-like model with a calculated band mass of 0.68 free-electron masses binds it by roughly 0.013 eV.", "At a charge of +1, it has 6 O at 1.79 to 1.97 Å, where Ga had 6 O at 1.93 to 2.16 Å.", "Much of the conduction-band bottom lies on La, whose 4f levels r²SCAN misplaces, so the defect's levels are less sure than usual. At a charge of −1 the extra electrons spread widely from each of the search's usual starting structures that settled in PBEsol, whose conduction band lies too low. So four distorted starting structures were relaxed again at a k-point where that band lies 0.27 eV higher. None gave a settled structure with those electrons localised in the gap. A DX centre isn't ruled out.", "O₂ is taken as no richer than at 1000 K and 1 bar, and all else is at 0 K. With the Fermi level less than 1.70 eV above the valence-band top its energy is below zero, so it would form until it had pushed the Fermi level back.", "Only the nearest neighbours are listed, so longer bonds may be left out. HSE06 often makes so wide a gap too narrow, by a few tenths of an eV or, in the widest, by over 2 eV, so levels may lie further from one edge or both than is given, and one just inside the true gap may be missed. The edges' error also passes into the formation energies of charged states, and of those with a shallow or localised carrier."], "on_the_method": {"known_error": "Twenty donors' levels were 0.15 eV from measured ones on average, but the seven deeper than 0.1 eV were 0.4 off and the worst 1.4; formation energies were 0.5 eV off for Schottky and Frenkel pairs, nearly all in halides, and a like calculation of neutral oxygen vacancies was 0.8 eV off."}}, "run_times": {"this_property": ["Our DFT code, r²SCAN single point (7 atoms, 100 k-points): 5 s on 4 vCPUs (Intel Xeon).", "Our DFT code, HSE06 single point with band energies (7 atoms, 75 k-points, bands at 4 k-points): 23 s on 16 vCPUs (Intel Xeon).", "Our DFT code, r²SCAN single point with band energies (7 atoms, 243 k-points, bands at 4 k-points): 5 s on 4 vCPUs (Intel Xeon).", "Our DFT code, r²SCAN DFPT Γ-point phonons, permittivity and Born charges with their ground state (7 atoms, 100 k-points, further k-points of its own for the field's response): 29 s on 4 vCPUs (AMD EPYC).", "pydefect, finite-size charge corrections, 10 runs: 2 to 3 s each on 4 vCPUs, summing to 21 s.", "Its runs, timed or not, include those on the perfect crystal, and any on an element, but not those behind its hull of competing phases."]}}